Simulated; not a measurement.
{"formula": "LaMn2Si", "space_group": "R3m", "property": "altermagnetism and spin splitting", "method": {"name": "r²SCAN", "program": "dft", "known_error": "Its classing of a given order agreed with a second analysis for all 137 antiferromagnets in our tests, so it is as sure as the calculated order and structure."}, "notes": ["In the calculated order, spins are opposed in all of the Mn1–Mn2 pairs at 2.46 Å. An element's sites are numbered as they come in the structure. The real crystal's pattern can be another.", "The remaining notes are on the crystal's structure and ground state.", "r²SCAN can give a metal moments that are too large, or that the real one lacks, and can choose the wrong order.", "r²SCAN's large moments on Mn made several metals' volumes over 5% too large in our tests."], "structure": {"cell": {"a": 4.187, "c": 16.424}, "sites": [["La", "3a", 0, 0, 0], ["Mn", "3a", 0, 0, 0.1975], ["Mn", "3a", 0, 0, 0.5046], ["Si", "3a", 0, 0, 0.7932]], "relaxed_in": "r²SCAN", "starting_structure": "a calculated one from the Alexandria database"}, "values": {"is_altermagnet": false, "largest_spin_moment_within_a_sphere_μB": 3.47}, "ground_state": {"method": "r²SCAN", "program": "dft", "energy_above_hull_meV_per_atom": 63, "magnetic_order": "antiferromagnetic"}, "notes_on_the_results": {"notes": ["It isn't an altermagnet, since a translation takes one spin's atoms to the other's, which makes the two spins' bands the same at every k-point. None of the orders that were searched is one."]}}